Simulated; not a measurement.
{"formula": "Zr2FeNiIr2Al2", "space_group": "P-4m2", "property": "surface energy and work function", "of": {"face": "(0 0 1)", "termination": "half a plane of NiIr, with ZrAl at 1.55 Å beneath it as cut"}, "method": {"name": "r²SCAN on a slab", "program": "dft", "known_error": "In our r²SCAN tests on four faces of Fe and Ni, work functions were 0.25 to 1.0 eV too low, and Fe's mean surface energy matched measurement; other magnets' are untested."}, "notes": ["The slab was started in the crystal's magnetic order, and no other was tried at the face.", "The surface stress is rough: in our test on one face of a metal, it went from 0.8 to 1.9 N/m with the mesh and the thickness.", "The moments are sizes, for each element's outermost atoms, however deep those lie. Each is within a sphere whose radius is about 0.4 of its atom's shortest bond, so a change in that bond at the face changes the value by that alone.", "The cut leaves half of one plane on each side, and a face that ends in a whole plane can have very different values.", "The cut breaks 15.3 Ni–Ir (3.09 to 3.13 Å), 10.2 Ir–Al (2.71 Å), 10.2 Ni–Al (2.71 Å), 10.2 Zr–Al (3.11 Å), 10.2 Zr–Ir (2.70 Å), 10.2 Zr–Ni (2.70 Å) and 5.1 Fe–Ir (3.09 Å) bonds per nm², for the two new faces together.", "The slab is bare and stoichiometric. A learned potential (PET-OMat) chose its cut and starting positions, from which r²SCAN relaxed it. A reconstruction may have been missed, and no other thickness was tried.", "The values leave out spin–orbit coupling.", "The remaining notes are on the crystal's structure and ground state.", "r²SCAN puts the magnetic metals Cr, Fe and Co too low in energy beside many of their compounds, so one that has been made can seem unstable, most of all where that element is among its competing phases.", "r²SCAN can give a metal moments that are too large, or that the real one lacks, and can choose the wrong order."], "values": {"surface_energy_J_per_m2": 2.33, "work_function_eV": 4.2, "tensile_surface_stress_averaged_over_directions_N_per_m": 2.7, "outer_atoms_move_out_from_slab_middle_A": {"Ni": -0.29, "Ir": -0.25}, "moment_within_spheres_of_topmost_atoms_μB": {"Fe": 1.98}, "their_moment_within_spheres_in_the_crystal_μB": {"Fe": 1.86}}, "structure": {"cell": {"a": 4.424, "c": 6.171}, "sites": [["Zr", "2g", 0, 0.5, 0.25], ["Fe", "1a", 0, 0, 0], ["Ni", "1c", 0.5, 0.5, 0.5], ["Ir", "1b", 0.5, 0.5, 0], ["Ir", "1d", 0, 0, 0.5], ["Al", "2g", 0, 0.5, 0.7536]], "relaxed_in": "r²SCAN", "starting_structure": "a calculated one from the Open Quantum Materials Database", "slab": {"atoms": 32, "thickness_A": 12.3, "surface_cell": {"a": 6.26, "b": 6.26, "gamma": 90.0}}}, "ground_state": {"method": "r²SCAN", "program": "dft", "energy_above_hull_meV_per_atom": 67, "magnetic_order": "antiferromagnetic"}, "notes_on_the_results": {"notes": ["Another cut of this face gives 2.42 J/m², as the mean of its two sides."]}, "run_times": {"this_property": ["The learned potential PET-OMat, first guess at the structure, which DFT may not use (16 atoms): 12 s on 4 vCPUs (AMD EPYC).", "The learned potential PET-OMat, screening and relaxations of candidate slabs, 4 runs (at most 96 atoms): from 26 s (1 face) to 3.4 min (12 faces) on 16 vCPUs (AMD EPYC), summing to 5.2 min.", "r²SCAN relaxation in a fixed cell, 5 runs (spin-polarised, cell with vacuum): from 75 s (32 atoms, 36 k-points, 5 steps) to 7.5 min (48 atoms, 25 k-points, 8 steps) on 16 vCPUs, summing to 20 min.", "r²SCAN single point, 8 runs (spin-polarised): from 74 s (16 atoms, 891 k-points) to 10 min (16 atoms, 1,064 k-points) on 16 vCPUs, summing to 39 min.", "Together these used 17 vCPU-hours.", "These runs were for 5 cuts of its faces together."]}}